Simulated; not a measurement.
{"formula": "AgPO3", "space_group": "P2_1/c", "property": "point defect", "of": {"defect": "interstitial H"}, "method": {"name": "r²SCAN supercell at one k-point, searched from several starting structures in PBEsol, corrected for its size, and set against HSE06's band edges", "program": "VASP 6.6.1, with our DFT code for the band edges and the permittivity, and pydefect 0.10.1 for the correction", "known_error": "Hydrogen's levels were 0.07 eV from measured ones on average in eight semiconductors, though in wide gaps it came out deep where a shallow state is also seen; formation energies were 0.5 eV off for Schottky and Frenkel pairs, nearly all in halides, and a like calculation of neutral oxygen vacancies was 0.8 eV off."}, "notes": ["Charges from +1 to −1 were calculated, in a supercell of 80 atoms whose images lie 10.4 Å apart. There, at one mean-value k-point, away from Γ, VASP relaxed twelve defect structures with PBEsol, and then, with r²SCAN, the best at each charge that the defect held. A relaxation stops, often at its first step in the second functional, once it is predicted to gain under 4 meV more in the first or 8 meV in the second, and that gain is counted. One that runs out of steps may have up to 50 meV left. The size correction (after Kumagai and Oba) uses a static permittivity of 7.1 to 10.5 by axis.", "Only its likeliest places were calculated, so a lower one may have been missed. Only the nearest neighbours are listed, so longer bonds may be left out. HSE06 often makes so wide a gap too narrow, by a few tenths of an eV or, in the widest, by over 2 eV, so levels may lie further from one edge or both than is given, and one just inside the true gap may be missed. The edges' error also passes into the formation energies of charged states, and of those with a shallow or localised carrier.", "The remaining notes are on the crystal's structure and ground state.", "A crystal with this formula and space group has been made, but this one began from another, predicted structure, and needn't have the same arrangement of atoms.", "r²SCAN puts Cu's and Ag's filled d levels too high, so such a compound's gap is typically 0.8 to 1.5 eV too narrow, and can close."], "caution": "Some of these results are doubtful; see the notes after them.", "structure": {"cell": {"a": 5.825, "b": 4.278, "c": 11.272, "beta": 109.72}, "sites": [["Ag", "4e", 0.1685, 0.139, 0.4222], ["P", "4e", 0.3563, 0.6277, 0.6709], ["O", "4e", 0.1174, 0.4928, 0.6679], ["O", "4e", 0.4335, 0.6309, 0.2868], ["O", "4e", 0.3842, 0.7256, 0.0565]], "relaxed_in": "r²SCAN", "starting_structure": "a calculated one from the Alexandria database"}, "values": {"host_band_gap_eV": 3.82, "stable_charges": [1, -1], "transition_levels": [{"charges": "+1/-1", "above_valence_band_eV": 2.69, "below_conduction_band_eV": 1.14}], "formation_energy_with_fermi_level_at_valence_band_top_eV": {"+1": -0.88, "-1": 4.49}, "formation_energy_with_fermi_level_in_mid_gap_eV": 1.03, "growth_for_these_energies": {"favours_the_defect": "most", "chemical_potentials_from_elements_at_0_K_eV": {"H": -0.97}, "in_equilibrium_with": ["elemental Ag", "solid Ag₂HP₃O₉ (structure by analogy)"]}}, "ground_state": {"method": "r²SCAN", "program": "our DFT code", "energy_above_hull_meV_per_atom": 14, "magnetic_order": "none"}, "notes_on_the_results": {"notes": ["Aligned by the mean electrostatic potential, HSE06's valence-band top lies 0.89 eV below r²SCAN's, and its conduction-band bottom 0.42 eV above r²SCAN's, whose gap is 2.51 eV with the supercell's settings. Unless it is said below, a deep level stays put while those edges move, so its depth changes by that edge's shift.", "The level (+1/−1) takes more than one electron at once (negative U), and there the charge 0 lies 0.58 eV higher with its electron self-trapped (and its self-interaction taken out).", "At a charge of +1, it has 1 O at 1.09 Å. At a charge of −1, it has 1 P at 1.39 Å and 1 Ag at 1.99 Å, and one P atom has moved 0.9 Å towards it.", "From H₂ gas at 1000 K and 1 bar, whatever else that would form, H⁺ costs −1.14 eV with the Fermi level at the valence-band top.", "These further numbers aren't settled. The distortion that traps the electron costs 0.97 eV, so that its light would peak at 2.29 eV.", "With the Fermi level at the valence-band top, the formation energy is 2.38 eV at a charge of 0. By these runs that charge is never stable.", "H₂ and O₂ are taken as no richer than at 1000 K and 1 bar, and all else is at 0 K. Steam and hydrogen's other gaseous compounds are counted only as solids at 0 K, so in a crystal that hydrogen reduces easily the true formation energy is higher. With the Fermi level less than 0.88 eV above the valence-band top its energy is below zero, so it would form until it had pushed the Fermi level back.", "The remaining notes are on the crystal's structure and ground state.", "The crystal's relaxation moved far from the starting structure.", "The crystal lies 14 meV per atom above another structure of this formula, a measured one (COD 2229539) in space group P2_1/c too but with its atoms arranged differently."]}, "run_times": {"this_property": ["Our DFT code, r²SCAN single point (20 atoms, 36 k-points): 13 s on 4 vCPUs (Intel Xeon).", "Our DFT code, r²SCAN single point (20 atoms, 150 k-points): 10 s on 16 vCPUs (Intel Xeon).", "Our DFT code, HSE06 single point (20 atoms, 40 k-points): 70 s on 16 vCPUs (Intel Xeon).", "Our DFT code, r²SCAN single point with band energies (20 atoms, 80 k-points, bands at 4 k-points): 25 s on 4 vCPUs (Intel Xeon).", "Our DFT code, r²SCAN DFPT Γ-point phonons, permittivity and Born charges with their ground state (20 atoms, 60 k-points, further k-points of its own for the field's response): 87 s on 16 vCPUs (Intel Xeon).", "pydefect, finite-size charge corrections, 16 runs: 1 to 2 s each on 4 vCPUs (AMD EPYC), summing to 21 s.", "Its runs, timed or not, include those on the perfect crystal, and any on an element, but not those behind its hull of competing phases."]}}